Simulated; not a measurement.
{"formula": "ScPd4", "space_group": "Imma", "property": "relaxed structure and formation energy", "method": {"name": "r²SCAN", "program": "dft", "known_error": "On alloys and other crystals with few anions or none in our tests, it missed measured formation enthalpies by 0.05 eV per atom and volumes by 1.5% on average. Its competing phases and elements may have used any of our builds. Put on one zero, their energies agreed within 0.13 meV per atom in nine of ten, but about one magnetic run in fifty ended in another state."}, "notes": ["A learned potential took the relaxation's first steps, and DFT finished it. No distortion of lower symmetry was looked for, except any that an order of spins or orbitals brings, so the crystal may be unstable against one.", "The hull is built from a list of measured and predicted phases of these elements, in the same method. Most of those were relaxed by a learned potential and then loosely by DFT, which in a few left the potential's cell as it was.", "In our tests the cohesive energies of 22 transition metals missed by 0.4 eV per atom on average, and a compound carries its elements' errors in proportion.", "The states at the Fermi level are averaged over about 0.1 eV.", "A label such as Pd1 counts that element's sites, in the structure's order.", "The formation energy is relative to hcp Sc (ferromagnetic in r²SCAN, unlike the real metal; the moments lower that metal by about 40 meV per Sc atom) and fcc Pd (ferromagnetic in r²SCAN, unlike the real metal; the moments lower that metal by about 10 meV per Pd atom).", "Our list of phases has no other structure of this formula, so none was compared."], "structure": {"cell": {"a": 4.205, "b": 5.497, "c": 13.678}, "sites": [["Sc", "4e", 0, 0.25, 0.395], ["Pd", "4a", 0, 0, 0], ["Pd", "4e", 0, 0.25, 0.603], ["Pd", "8h", 0, 0.0029, 0.806]], "relaxed_in": "r²SCAN", "before_relaxation": {"source": "a calculated one from the Alexandria database", "space_group": "Imma", "cell": {"a": 4.247, "b": 5.553, "c": 13.789}, "sites": [["Sc", "4e", 0, 0.25, 0.3947], ["Pd", "4a", 0, 0, 0], ["Pd", "4e", 0, 0.25, 0.6035], ["Pd", "8h", 0, 0.0027, 0.8059]]}}, "values": {"formation_energy_eV_per_atom": -0.645, "energy_above_hull_meV_per_atom": 66, "cohesive_energy_eV_per_atom": 4.73, "band_gap_eV": 0.0, "states_at_fermi_level_per_eV_per_atom": 0.56, "unenhanced_sommerfeld_coefficient_mJ_per_K2_per_mol_of_atoms": 1.32, "density_g_per_cm3": 9.89, "volume_Å3_per_atom": 15.81, "magnetic_order": "none", "dimensions_of_bonding": 3, "is_polar": false, "nearest_neighbours_Å": {"Pd–Pd": 2.6, "Sc–Pd": 2.75}, "neighbours": {"Sc": "13 Pd at 2.75 to 3.08 Å", "Pd1": "8 Pd (2 at 2.65, 2 at 2.75 and 4 at 2.88 Å) and 4 Sc at 2.89 Å [cuboctahedron]", "Pd2": "3 Sc (2 at 2.75 and 1 at 2.85 Å) and 10 Pd (4 at 2.80, 4 at 2.88 and 2 at 3.09 Å)", "Pd3": "8 Pd at 2.60 to 3.09 Å and 3 Sc (2 at 2.80 and 1 at 3.08 Å)"}, "shortest_distances_of_other_pairs_Å": {"Sc–Sc": 3.98}, "lowest_mixture_of_other_formulas": [{"formula": "ScPd5", "space_group": "Cmmm", "share_of_atoms": 0.6, "formation_energy_eV_per_atom": -0.607, "structure_is_from": "OQMD"}, {"formula": "ScPd3", "space_group": "Pm-3m", "share_of_atoms": 0.4, "formation_energy_eV_per_atom": -0.867, "structure_is_from": "the Materials Project"}], "energy_above_that_mixture_meV_per_atom": 66}, "notes_on_the_results": {"notes": ["No lower state came from starting with parallel spins."]}, "run_times": {"relaxation_and_ground_state": ["The learned potential PET-MAD, first guess at the structure, which DFT may not use (10 atoms): 14 s on 4 vCPUs (AMD EPYC).", "r²SCAN single point, 5 runs (10 atoms): from 8 s (200 k-points, light settings) to 24 s (576 k-points) on 4 vCPUs, summing to 88 s.", "r²SCAN relaxation (10 atoms, 240 k-points, 6 steps): 9 s on 16 vCPUs (AMD EPYC).", "r²SCAN single point with band energies (10 atoms, 320 k-points, bands at 233 k-points): 14 s on 16 vCPUs (AMD EPYC).", "Together these used 13 vCPU-minutes."]}}